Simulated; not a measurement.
{"formula": "RbIO2F2", "space_group": "Pca2_1", "property": "piezoelectric response", "method": {"name": "r²SCAN, from the Berry phases and stresses of strained cells, the Born charges and the vibrations at Γ, at 0 K", "program": "dft", "known_error": "In our tests of r²SCAN on three crystals like wurtzite, d₃₃ was 2 to 20% from the measured one, and a soft crystal's coefficients, or those whose electrons' and atoms' parts largely cancel, can be much further off."}, "notes": ["The coefficients are the independent ones of one domain, in Voigt's notation, with x along a and y in the plane of a and b. e is for a held strain, and d for a free crystal. Both change sign in the inverted crystal.", "The values leave out spin–orbit coupling.", "The remaining notes are on the crystal's structure and ground state.", "The gap of a halide in r²SCAN is typically 25 to 35% too narrow, by our tests.", "With spin–orbit coupling a gap in r²SCAN is usually too narrow, so it needn't be nearer the real one than the gap without."], "values": {"largest_longitudinal_e_C_per_m2": 0.5, "largest_longitudinal_d_pC_per_N": 22.3, "largest_shear_d_pC_per_N": 26.6, "size_of_hydrostatic_d_pC_per_N": 10.7, "largest_longitudinal_g_mV_m_per_N": 396, "largest_thickness_coupling_k2_percent": 13.6, "largest_shear_thickness_coupling_k2_percent": 6.5, "largest_clamped_film_e31f_C_per_m2": 0.22, "largest_harvesting_figure_GPa": 0.9, "e_C_per_m2": {"e15": 0.11, "e24": 0.06, "e31": 0.04, "e32": 0.09, "e33": 0.5}, "d_pC_per_N": {"d15": 14.8, "d24": 5.0, "d31": 1.8, "d32": -13.4, "d33": 22.3}, "elastic_constants_GPa": {"C11": 34.7, "C12": 17.5, "C13": 9.5, "C22": 31.2, "C23": 21.3, "C33": 34.4, "C44": 11.9, "C55": 7.2, "C66": 10.3}}, "structure": {"cell": {"a": 8.529, "b": 6.189, "c": 8.615}, "sites": [["Rb", "4a", 0.2096, 0.0343, 0], ["I", "4a", 0.0046, 0.4452, 0.2792], ["O", "4a", 0.034, 0.6335, 0.9747], ["O", "4a", 0.2028, 0.3569, 0.2571], ["F", "4a", 0.0692, 0.852, 0.7052], ["F", "4a", 0.0725, 0.7412, 0.3491]], "relaxed_in": "r²SCAN", "starting_structure": "a calculated one from the Materials Project"}, "ground_state": {"method": "r²SCAN", "program": "dft", "energy_above_hull_meV_per_atom": 0, "magnetic_order": "none"}, "notes_on_the_results": {"notes": ["The longitudinal e is largest in size along c, at +0.50 C/m². Of that, −0.05 comes from the electrons with the atoms held, and +0.55 from the atoms' shifts, to which the vibration at 812 cm⁻¹ (91% O, by kinetic energy) gives +0.32.", "A plate's most nearly longitudinal thickness vibration has a coupling k² of up to 13.6%, with the plate's normal along c. Along it, the static permittivity with the cell held is 5.2, and the stiffness against stretching is 34 GPa. A shear thickness vibration's k² is up to 6.5%, with the normal along (x, y, z) = (0.00, 0.60, 0.80). Its motion is along (x, y, z) = (0.00, 0.80, −0.60), with an e of 0.15 C/m² in size and a stiffness at zero field of 6.3 GPa. The static permittivity along that normal is 5.7.", "In a film that its substrate holds in the plane, the transverse coefficient e₃₁,f, which is the charge on its faces for a stretch in the plane, is up to 0.22 C/m² in size, with the film's normal along c. With that normal, e₃₁,f is −0.22 C/m² for a stretch along (x, y, z) = (0.00, 1.00, 0.00), against −0.10 for one across that. Of the −0.22, +0.15 comes from the electrons with the atoms held, and −0.37 from the atoms' shifts. The harvesting figure e₃₁,f²/ε is up to 0.90 GPa, with the normal along c, where the film's relative permittivity is 6.0.", "In size, the largest longitudinal d is 22.3 pC/N, along c. The largest voltage coefficient g of a plate with electrodes on its faces, which is d over the free crystal's permittivity, both along its normal, is 396 mV m/N, along c. The largest shear coefficient of any cut is 26.6 pC/N in size, with the field along (x, y, z) = (0.00, 0.60, 0.80), and the shear in a plane that contains the field. The hydrostatic coefficient, which is the polarisation that an equal pressure on all sides gives, is 10.7 pC/N in size. For a field along the polar axis, in whichever sense gives the larger result, the least of the three principal strain coefficients is −13.4 pC/N."]}, "run_times": {"this_property": ["r²SCAN DFPT Γ-point phonons, permittivity and Born charges with their ground state (24 atoms, 24 k-points, further k-points of its own for the field's response): 1.8 min on 16 vCPUs (AMD EPYC).", "r²SCAN single point with Berry-phase polarisation, 7 runs (24 atoms, 36 k-points): 18 to 27 s each on 4 vCPUs (AMD EPYC), summing to 2.6 min.", "Together these used 39 vCPU-minutes."]}}